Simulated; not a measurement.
{"formula": "Ba3Sr5Ti8O24", "space_group": "P4/mmm", "property": "infrared spectrum", "method": {"name": "r²SCAN, from the harmonic vibrations at Γ and the Born charges", "program": "dft", "known_error": "In our tests of r²SCAN on 200 measured infrared and Raman lines of 41 crystals, half of the frequencies were within 1.6% and nine in ten within 7%, soft ones worst, but no intensity was compared with a measurement."}, "notes": ["By symmetry, the optical modes are 8A1g + 7B1g + 6B2g + 11Eg, seen in Raman spectra alone; 13A2u + 20Eu, seen in infrared spectra alone; and 3A1u + 5A2g + 6B1u + 7B2u, seen in neither.", "Only a few kinds of bond are examined in naming a mode's motion, so it may also stretch others.", "The lines are at their harmonic, transverse frequencies, and a negative one is imaginary. Stability away from Γ wasn't calculated. Intensities are areas, averaged over directions and for a mole of the formula as it's written. A relative one has the largest as 100, and is null where symmetry forbids the line. Brackets give the direction of the field that is absorbed. Only the main shares of the kinetic energy are given.", "The remaining notes are on the crystal's structure and ground state.", "The gap in r²SCAN is typically 20 to 30% too narrow, by our tests."], "caution": "Some of these results are doubtful; see the notes after them.", "structure": {"cell": {"a": 7.88, "c": 7.879}, "sites": [["Ba", "1a", 0, 0, 0], ["Ba", "2f", 0, 0.5, 0], ["Sr", "1b", 0, 0, 0.5], ["Sr", "1c", 0.5, 0.5, 0], ["Sr", "1d", 0.5, 0.5, 0.5], ["Sr", "2e", 0, 0.5, 0.5], ["Ti", "8r", 0.2513, 0.2513, 0.2538], ["O", "4j", 0.2534, 0.2534, 0], ["O", "4k", 0.2515, 0.2515, 0.5], ["O", "8s", 0.251, 0, 0.2575], ["O", "8t", 0.2528, 0.5, 0.2554]], "relaxed_in": "r²SCAN", "starting_structure": "a calculated one from the Materials Project"}, "values": {"infrared_active_lines": 33, "strongest_line_cm-1": null, "as_calculated_for_the_unstable_structure": {"strongest_line_cm-1": null, "its_intensity_km_per_mol": null, "total_intensity_km_per_mol": 86154, "highest_polar_longitudinal_frequency_cm-1": 774, "lines": [{"frequency_cm-1": -147, "symmetry": "A2u (∥ c)", "relative_intensity": 50, "raman_active": false, "kinetic_energy": "O 59%, Ti 40%", "motion": "stretches Ti–O"}, {"frequency_cm-1": -145, "symmetry": "Eu (⊥ c)", "relative_intensity": 100, "raman_active": false, "kinetic_energy": "O 59%, Ti 40%", "motion": "stretches Ti–O"}, {"frequency_cm-1": -90, "symmetry": "Eg", "relative_intensity": null, "raman_active": true, "kinetic_energy": "Ti 80%, O 20%", "motion": "stretches Ti–O"}, {"frequency_cm-1": -88, "symmetry": "B2g", "relative_intensity": null, "raman_active": true, "kinetic_energy": "Ti 80%, O 20%", "motion": "stretches Ti–O"}, {"frequency_cm-1": -77, "symmetry": "A2g", "relative_intensity": null, "raman_active": false, "kinetic_energy": "Ti 78%, O 22%", "motion": "stretches Ti–O"}, {"frequency_cm-1": -73, "symmetry": "Eg", "relative_intensity": null, "raman_active": true, "kinetic_energy": "Ti 81%, O 19%", "motion": "stretches Ti–O"}, {"frequency_cm-1": -65, "symmetry": "B1u", "relative_intensity": null, "raman_active": false, "kinetic_energy": "Ti 96%", "motion": "stretches Ti–O"}, {"frequency_cm-1": -23, "symmetry": "B1u", "relative_intensity": null, "raman_active": false, "kinetic_energy": "Ti 95%", "motion": "stretches Ti–O"}, {"frequency_cm-1": -6, "symmetry": "A1u", "relative_intensity": null, "raman_active": false, "kinetic_energy": "Ti 96%", "motion": "stretches Ti–O"}, {"frequency_cm-1": 98, "symmetry": "Eu (⊥ c)", "relative_intensity": 0, "raman_active": false, "kinetic_energy": "O 72%, Sr 26%"}, {"frequency_cm-1": 104, "symmetry": "A2u (∥ c)", "relative_intensity": 0, "raman_active": false, "kinetic_energy": "Sr 84%"}, {"frequency_cm-1": 105, "symmetry": "B2u", "relative_intensity": null, "raman_active": false, "kinetic_energy": "O 71%, Sr 26%"}, {"frequency_cm-1": 106, "symmetry": "Eu (⊥ c)", "relative_intensity": 0, "raman_active": false, "kinetic_energy": "Sr 97%"}, {"frequency_cm-1": 109, "symmetry": "Eu (⊥ c)", "relative_intensity": 0, "raman_active": false, "kinetic_energy": "Sr 72%, Ba 19%"}, {"frequency_cm-1": 110, "symmetry": "A2u (∥ c)", "relative_intensity": 0, "raman_active": false, "kinetic_energy": "Ba 57%, Sr 43%"}, {"frequency_cm-1": 111, "symmetry": "Eu (⊥ c)", "relative_intensity": 0, "raman_active": false, "kinetic_energy": "Ba 57%, Sr 39%"}, {"frequency_cm-1": 113, "symmetry": "B2u", "relative_intensity": null, "raman_active": false, "kinetic_energy": "Ba 71%, O 16%"}, {"frequency_cm-1": 115, "symmetry": "A2u (∥ c)", "relative_intensity": 0, "raman_active": false, "kinetic_energy": "Sr 90%"}, {"frequency_cm-1": 116, "symmetry": "Eu (⊥ c)", "relative_intensity": 0, "raman_active": false, "kinetic_energy": "Sr 50%, Ba 31%"}, {"frequency_cm-1": 116, "symmetry": "B2u", "relative_intensity": null, "raman_active": false, "kinetic_energy": "Sr 59%, Ba 22%"}, {"frequency_cm-1": 117, "symmetry": "Eu (⊥ c)", "relative_intensity": 0, "raman_active": false, "kinetic_energy": "Ba 46%, Sr 45%"}, {"frequency_cm-1": 119, "symmetry": "B1g", "relative_intensity": null, "raman_active": true, "kinetic_energy": "O 100%"}, {"frequency_cm-1": 127, "symmetry": "A1g", "relative_intensity": null, "raman_active": true, "kinetic_energy": "O 100%"}, {"frequency_cm-1": 136, "symmetry": "Eu (⊥ c)", "relative_intensity": 0, "raman_active": false, "kinetic_energy": "Sr 54%, Ba 44%"}, {"frequency_cm-1": 137, "symmetry": "A2u (∥ c)", "relative_intensity": 0, "raman_active": false, "kinetic_energy": "Sr 64%, Ba 35%"}, {"frequency_cm-1": 153, "symmetry": "B1g", "relative_intensity": null, "raman_active": true, "kinetic_energy": "O 100%"}, {"frequency_cm-1": 163, "symmetry": "Eu (⊥ c)", "relative_intensity": 0, "raman_active": false, "kinetic_energy": "Sr 60%, Ba 39%"}, {"frequency_cm-1": 164, "symmetry": "A2u (∥ c)", "relative_intensity": 0, "raman_active": false, "kinetic_energy": "Sr 73%, Ba 25%"}, {"frequency_cm-1": 165, "symmetry": "Eu (⊥ c)", "relative_intensity": 0, "raman_active": false, "kinetic_energy": "Ti 34%, Ba 28%, Sr 20%"}, {"frequency_cm-1": 165, "symmetry": "A2u (∥ c)", "relative_intensity": 0, "raman_active": false, "kinetic_energy": "Ba 35%, Ti 32%, O 19%"}, {"frequency_cm-1": 178, "symmetry": "B2g", "relative_intensity": null, "raman_active": true, "kinetic_energy": "O 81%, Ti 19%"}, {"frequency_cm-1": 179, "symmetry": "Eg", "relative_intensity": null, "raman_active": true, "kinetic_energy": "O 82%, Ti 18%"}, {"frequency_cm-1": 188, "symmetry": "A2g", "relative_intensity": null, "raman_active": false, "kinetic_energy": "O 80%, Ti 20%"}, {"frequency_cm-1": 194, "symmetry": "Eg", "relative_intensity": null, "raman_active": true, "kinetic_energy": "O 82%, Ti 18%"}, {"frequency_cm-1": 264, "symmetry": "Eu (⊥ c)", "relative_intensity": 0, "raman_active": false, "kinetic_energy": "O 93%"}, {"frequency_cm-1": 267, "symmetry": "B2u", "relative_intensity": null, "raman_active": false, "kinetic_energy": "O 91%"}, {"frequency_cm-1": 277, "symmetry": "A1g", "relative_intensity": null, "raman_active": true, "kinetic_energy": "O 54%, Ti 46%"}, {"frequency_cm-1": 277, "symmetry": "B2u", "relative_intensity": null, "raman_active": false, "kinetic_energy": "O 86%"}, {"frequency_cm-1": 278, "symmetry": "Eu (⊥ c)", "relative_intensity": 0, "raman_active": false, "kinetic_energy": "O 83%"}, {"frequency_cm-1": 279, "symmetry": "A1g", "relative_intensity": null, "raman_active": true, "kinetic_energy": "O 57%, Ti 43%"}, {"frequency_cm-1": 279, "symmetry": "A2u (∥ c)", "relative_intensity": 0, "raman_active": false, "kinetic_energy": "O 75%, Ti 23%"}, {"frequency_cm-1": 279, "symmetry": "B1g", "relative_intensity": null, "raman_active": true, "kinetic_energy": "O 57%, Ti 43%"}, {"frequency_cm-1": 283, "symmetry": "Eu (⊥ c)", "relative_intensity": 0, "raman_active": false, "kinetic_energy": "O 75%, Ti 23%"}, {"frequency_cm-1": 309, "symmetry": "A1g", "relative_intensity": null, "raman_active": true, "kinetic_energy": "O 96%"}, {"frequency_cm-1": 311, "symmetry": "B1g", "relative_intensity": null, "raman_active": true, "kinetic_energy": "O 99%"}, {"frequency_cm-1": 318, "symmetry": "B1g", "relative_intensity": null, "raman_active": true, "kinetic_energy": "O 97%"}, {"frequency_cm-1": 333, "symmetry": "B2u", "relative_intensity": null, "raman_active": false, "kinetic_energy": "O 100%"}, {"frequency_cm-1": 334, "symmetry": "Eu (⊥ c)", "relative_intensity": 0, "raman_active": false, "kinetic_energy": "O 99%"}, {"frequency_cm-1": 335, "symmetry": "A2u (∥ c)", "relative_intensity": 0, "raman_active": false, "kinetic_energy": "O 99%"}, {"frequency_cm-1": 338, "symmetry": "Eu (⊥ c)", "relative_intensity": 0, "raman_active": false, "kinetic_energy": "O 99%"}, {"frequency_cm-1": 338, "symmetry": "B2g", "relative_intensity": null, "raman_active": true, "kinetic_energy": "O 100%"}, {"frequency_cm-1": 339, "symmetry": "Eg", "relative_intensity": null, "raman_active": true, "kinetic_energy": "O 100%"}, {"frequency_cm-1": 347, "symmetry": "Eg", "relative_intensity": null, "raman_active": true, "kinetic_energy": "O 100%"}, {"frequency_cm-1": 355, "symmetry": "A2g", "relative_intensity": null, "raman_active": false, "kinetic_energy": "O 100%"}, {"frequency_cm-1": 387, "symmetry": "B1u", "relative_intensity": null, "raman_active": false, "kinetic_energy": "O 95%", "motion": "stretches Ti–O"}, {"frequency_cm-1": 399, "symmetry": "A1u", "relative_intensity": null, "raman_active": false, "kinetic_energy": "O 96%", "motion": "stretches Ti–O"}, {"frequency_cm-1": 411, "symmetry": "B1u", "relative_intensity": null, "raman_active": false, "kinetic_energy": "O 97%", "motion": "stretches Ti–O"}, {"frequency_cm-1": 420, "symmetry": "Eg", "relative_intensity": null, "raman_active": true, "kinetic_energy": "Ti 100%", "motion": "stretches Ti–O"}, {"frequency_cm-1": 422, "symmetry": "B2g", "relative_intensity": null, "raman_active": true, "kinetic_energy": "Ti 100%", "motion": "stretches Ti–O"}, {"frequency_cm-1": 433, "symmetry": "A1u", "relative_intensity": null, "raman_active": false, "kinetic_energy": "O 100%", "motion": "stretches Ti–O"}, {"frequency_cm-1": 439, "symmetry": "Eu (⊥ c)", "relative_intensity": 0, "raman_active": false, "kinetic_energy": "O 94%"}, {"frequency_cm-1": 440, "symmetry": "A2u (∥ c)", "relative_intensity": 0, "raman_active": false, "kinetic_energy": "O 99%"}, {"frequency_cm-1": 443, "symmetry": "Eg", "relative_intensity": null, "raman_active": true, "kinetic_energy": "O 98%", "motion": "stretches Ti–O"}, {"frequency_cm-1": 448, "symmetry": "B1u", "relative_intensity": null, "raman_active": false, "kinetic_energy": "O 100%", "motion": "stretches Ti–O"}, {"frequency_cm-1": 453, "symmetry": "A2g", "relative_intensity": null, "raman_active": false, "kinetic_energy": "O 99%", "motion": "stretches Ti–O"}, {"frequency_cm-1": 465, "symmetry": "B2u", "relative_intensity": null, "raman_active": false, "kinetic_energy": "Ti 73%, O 23%"}, {"frequency_cm-1": 468, "symmetry": "Eu (⊥ c)", "relative_intensity": 0, "raman_active": false, "kinetic_energy": "Ti 69%, O 28%"}, {"frequency_cm-1": 470, "symmetry": "Eg", "relative_intensity": null, "raman_active": true, "kinetic_energy": "O 98%", "motion": "stretches Ti–O"}, {"frequency_cm-1": 472, "symmetry": "A1g", "relative_intensity": null, "raman_active": true, "kinetic_energy": "O 100%"}, {"frequency_cm-1": 472, "symmetry": "A2u (∥ c)", "relative_intensity": 0, "raman_active": false, "kinetic_energy": "Ti 69%, O 27%"}, {"frequency_cm-1": 472, "symmetry": "Eu (⊥ c)", "relative_intensity": 0, "raman_active": false, "kinetic_energy": "Ti 69%, O 27%"}, {"frequency_cm-1": 475, "symmetry": "B2g", "relative_intensity": null, "raman_active": true, "kinetic_energy": "O 98%", "motion": "stretches Ti–O"}, {"frequency_cm-1": 476, "symmetry": "A1g", "relative_intensity": null, "raman_active": true, "kinetic_energy": "O 100%"}, {"frequency_cm-1": 476, "symmetry": "A2g", "relative_intensity": null, "raman_active": false, "kinetic_energy": "O 99%", "motion": "stretches Ti–O"}, {"frequency_cm-1": 477, "symmetry": "B1g", "relative_intensity": null, "raman_active": true, "kinetic_energy": "O 100%"}, {"frequency_cm-1": 488, "symmetry": "Eg", "relative_intensity": null, "raman_active": true, "kinetic_energy": "O 99%", "motion": "stretches Ti–O"}, {"frequency_cm-1": 502, "symmetry": "A2u (∥ c)", "relative_intensity": 3, "raman_active": false, "kinetic_energy": "O 98%", "motion": "stretches Ti–O"}, {"frequency_cm-1": 508, "symmetry": "Eu (⊥ c)", "relative_intensity": 8, "raman_active": false, "kinetic_energy": "O 98%", "motion": "stretches Ti–O"}, {"frequency_cm-1": 542, "symmetry": "A1g", "relative_intensity": null, "raman_active": true, "kinetic_energy": "Ti 53%, O 47%"}, {"frequency_cm-1": 543, "symmetry": "B1g", "relative_intensity": null, "raman_active": true, "kinetic_energy": "Ti 52%, O 48%"}, {"frequency_cm-1": 544, "symmetry": "A1g", "relative_intensity": null, "raman_active": true, "kinetic_energy": "Ti 53%, O 47%"}, {"frequency_cm-1": 718, "symmetry": "Eu (⊥ c)", "relative_intensity": 0, "raman_active": false, "kinetic_energy": "O 99%", "motion": "stretches Ti–O"}, {"frequency_cm-1": 726, "symmetry": "A2u (∥ c)", "relative_intensity": 1, "raman_active": false, "kinetic_energy": "O 99%", "motion": "stretches Ti–O"}, {"frequency_cm-1": 771, "symmetry": "B2g", "relative_intensity": null, "raman_active": true, "kinetic_energy": "O 100%", "motion": "stretches Ti–O"}, {"frequency_cm-1": 776, "symmetry": "Eg", "relative_intensity": null, "raman_active": true, "kinetic_energy": "O 100%", "motion": "stretches Ti–O"}, {"frequency_cm-1": 810, "symmetry": "B1u", "relative_intensity": null, "raman_active": false, "kinetic_energy": "O 100%", "motion": "stretches Ti–O"}]}}, "ground_state": {"method": "r²SCAN", "program": "dft", "energy_above_hull_meV_per_atom": 5, "magnetic_order": "none"}, "notes_on_the_results": {"notes": ["The mode at 145i cm⁻¹ would give the strongest line if its frequency were real. No line or strength counts as a value, since the structure is unstable.", "The Born charges, as means over directions and each element's atoms, are 2.73 for Ba, 2.52 for Sr, 7.16 for Ti and −3.26 for O. A line's dipole needn't follow from the mean Born charges, since their principal values run from −5.89 to −1.95 for O.", "An imaginary frequency means that in r²SCAN the crystal would distort along that vibration. Moving the atoms along the vibration at 147i cm⁻¹ would lower the space group to P4mm."]}, "run_times": {"this_property": ["r²SCAN DFPT Γ-point phonons, permittivity and Born charges with their ground state (40 atoms, 36 k-points, further k-points of its own for the field's response): 2.7 min on 16 vCPUs (AMD EPYC)."]}}